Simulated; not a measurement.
{"series": "Ti(N(CH3)2)3* → Ti(N(CH3)2)2* + N(CH3)2*, on the clean faces of conductors", "what_changes": "the face", "about": "These values are gathered from the members' own records, and the series may have further members that aren't given here. A pair of members is compared in the methods that have both. The methods disagree on it if two put it in opposite orders, each by more than any stated margin, and it's otherwise too close to tell if one is within that margin. Signs are counted likewise. A percentage is null where the mean size is within the margin. Agreement between methods doesn't show that they're right.", "quantities": [{"quantity": "the reaction's energy, in eV", "methods_and_checks": ["Plane-wave PAW DFT. rev-vdW-DF2 made the structures and vibrations, from starts that learned potentials proposed, and r²SCAN+rVV10, optB88-vdW and RPBE are single points on those structures. optB88-vdW is close kin to rev-vdW-DF2, so their agreement shows little, and RPBE has no dispersion, so it binds large fragments too weakly. A star marks what is adsorbed. Each fragment is alone in its cell on a clean face, where a film that grows is crowded and rough. Energies are electronic, with no zero-point energy unless they say so. Against 9 binding energies of H, O and small molecules on Ru, Rh and Ir, derived from measurements, the mean absolute error was 0.33 eV (29% of the mean size) in rev-vdW-DF2, 0.49 (43%) in r²SCAN+rVV10, 0.33 (29%) in optB88-vdW and 0.29 (25%) in RPBE. In rev-vdW-DF2, all of them were too strong. RPBE's error is mostly that of NH₃ and two alkanes, which it binds too weakly or not at all. In rev-vdW-DF2, 7 differences between them of over 0.2 eV (0.61 on average) were 25% off, and 100% had the right sign. So rev-vdW-DF2 missed our pass mark (0.2 eV and 25%, with differences under 50% off and 85% right in sign). Trends between faces are barely tested. No measured case had a halogen, a precursor or a large ligand, or was on Mo or a compound. In all 26 whole reactions that were checked against tabulated enthalpies (of metal halides, carbonyls and RuO₄), all four methods put the way from the gaseous precursor to the film too far uphill, by a mean 1.6 to 1.9 eV a molecule (47% to 57% of the mean size). Their spread doesn't show this error, and how it's shared among the steps is unknown."], "members": [{"member": "Al₃Ti(110)", "note": "Ti(N(CH3)2)2* has a moment in r²SCAN+rVV10 that differs from rev-vdW-DF2's by over 2 μB, so that energy may include the slab's own magnetism.", "rev-vdW-DF2": -0.11, "r²SCAN+rVV10": -0.22, "optB88-vdW": -0.1, "RPBE": -0.24}, {"member": "C49-TiSi₂(021)", "rev-vdW-DF2": -0.64, "r²SCAN+rVV10": -0.63, "optB88-vdW": -0.58, "RPBE": -0.59}, {"member": "C54-TiSi₂(111)", "rev-vdW-DF2": -0.34, "optB88-vdW": -0.25, "RPBE": -0.34}, {"member": "C54-TiSi₂(131)", "rev-vdW-DF2": -0.16, "r²SCAN+rVV10": -0.09, "optB88-vdW": -0.15, "RPBE": -0.3}, {"member": "TiN(100)", "rev-vdW-DF2": 0.78, "r²SCAN+rVV10": 0.65, "optB88-vdW": 0.73, "RPBE": 0.68}, {"member": "TiSi(210)", "rev-vdW-DF2": 0.4, "r²SCAN+rVV10": 0.5, "optB88-vdW": 0.51, "RPBE": 0.48}, {"member": "Ti₅Si₃(0001)", "note": "Ti(N(CH3)2)3* has no spin in r²SCAN+rVV10, which would make the slab a stronger magnet. Its energy includes rev-vdW-DF2's change with spin less the clean slab's, of -0.04 eV. Ti(N(CH3)2)3* had the program's warning on its electronic state: unconfirmed state. Ti(N(CH3)2)2* has no spin in r²SCAN+rVV10, which would make the slab a stronger magnet. Its energy includes rev-vdW-DF2's change with spin less the clean slab's, of -0.04 eV. Ti(N(CH3)2)2* had the program's warning on its electronic state: unconfirmed state. N(CH3)2* has no spin in r²SCAN+rVV10, which would make the slab a stronger magnet. Its energy includes rev-vdW-DF2's change with spin less the clean slab's, of -0.04 eV. N(CH3)2* had the program's warning on its electronic state: unconfirmed state.", "rev-vdW-DF2": -0.43, "r²SCAN+rVV10": -0.45, "optB88-vdW": -0.23, "RPBE": -0.08}, {"member": "γ-TiAl(110)", "note": "Ti(N(CH3)2)2* has a moment, but r²SCAN+rVV10 would make the whole slab a magnet. So that method ran without spin, and its energy includes rev-vdW-DF2's change with spin, of -0.01 eV. Ti(N(CH3)2)2* has a moment in RPBE that differs from rev-vdW-DF2's by over 2 μB, so that energy may include the slab's own magnetism.", "rev-vdW-DF2": 0.0, "r²SCAN+rVV10": 0.09, "optB88-vdW": 0.04, "RPBE": -0.04}]}, {"quantity": "the barrier, as the rise from the reactants to the highest of them, the top and the products, in eV", "methods_and_checks": ["Plane-wave PAW DFT. rev-vdW-DF2 made the structures and vibrations, from starts that learned potentials proposed, and r²SCAN+rVV10, optB88-vdW and RPBE are single points on those structures. optB88-vdW is close kin to rev-vdW-DF2, so their agreement shows little, and RPBE has no dispersion, so it binds large fragments too weakly. A star marks what is adsorbed. Each fragment is alone in its cell on a clean face, where a film that grows is crowded and rough. Energies are electronic, with no zero-point energy unless they say so. Against 15 barriers of small molecules on Ru, Rh, Ir and NiAl, derived from measurements (three are those of functionals that match molecular beams, one of them RPBE), the mean absolute error was 0.41 eV (46% of the mean size) in rev-vdW-DF2, 0.50 (55%) in r²SCAN+rVV10, 0.35 (39%) in optB88-vdW and 0.16 (18%) in RPBE. On average rev-vdW-DF2 put the 7 from the gas 0.56 eV (77%) too low, the 5 splittings on the surface 0.29 eV (31%) too low and the 3 recombinations 0.28 eV (22%) too high. In rev-vdW-DF2, 29 differences between them of over 0.2 eV (0.87 on average) were 58% off, and 86% had the right sign. So rev-vdW-DF2 missed our pass mark (0.2 eV and 25%, with differences under 50% off and 85% right in sign). RPBE met it. Trends between faces are barely tested. No measured case had a halogen, a precursor or a large ligand, or was on Mo or a silicide. In all 26 whole reactions that were checked against tabulated enthalpies (of metal halides, carbonyls and RuO₄), all four methods put the way from the gaseous precursor to the film too far uphill, by a mean 1.6 to 1.9 eV a molecule (47% to 57% of the mean size). Their spread doesn't show this error, and how it's shared among the steps is unknown."], "members": [{"member": "Al₃Ti(110)", "note": "Ti(N(CH3)2)2* has a moment in r²SCAN+rVV10 that differs from rev-vdW-DF2's by over 2 μB, so that energy may include the slab's own magnetism. The top had the program's warning on its electronic state: unconfirmed state.", "rev-vdW-DF2": 1.02, "r²SCAN+rVV10": 1.05, "optB88-vdW": 1.04, "RPBE": 1.17}, {"member": "C49-TiSi₂(021)", "rev-vdW-DF2": 0.15, "r²SCAN+rVV10": 0.2, "optB88-vdW": 0.14, "RPBE": 0.08}, {"member": "C54-TiSi₂(111)", "note": "On the lowest proposed path DFT found no saddle, and its start relaxed straight to the products. ", "r²SCAN+rVV10": 0.35, "optB88-vdW": 0.24, "RPBE": 0.33}, {"member": "C54-TiSi₂(131)", "rev-vdW-DF2": 1.09, "r²SCAN+rVV10": 1.2, "optB88-vdW": 1.05, "RPBE": 1.05}, {"member": "TiN(100)", "rev-vdW-DF2": 1.6, "r²SCAN+rVV10": 1.61, "optB88-vdW": 1.57, "RPBE": 1.46}, {"member": "TiSi(210)", "rev-vdW-DF2": 0.94, "r²SCAN+rVV10": 0.96, "optB88-vdW": 0.92, "RPBE": 0.66}, {"member": "Ti₅Si₃(0001)", "note": "Ti(N(CH3)2)3* has no spin in r²SCAN+rVV10, which would make the slab a stronger magnet. Its energy includes rev-vdW-DF2's change with spin less the clean slab's, of -0.04 eV. Ti(N(CH3)2)3* had the program's warning on its electronic state: unconfirmed state. Ti(N(CH3)2)2* has no spin in r²SCAN+rVV10, which would make the slab a stronger magnet. Its energy includes rev-vdW-DF2's change with spin less the clean slab's, of -0.04 eV. Ti(N(CH3)2)2* had the program's warning on its electronic state: unconfirmed state. N(CH3)2* has no spin in r²SCAN+rVV10, which would make the slab a stronger magnet. Its energy includes rev-vdW-DF2's change with spin less the clean slab's, of -0.04 eV. N(CH3)2* had the program's warning on its electronic state: unconfirmed state. The top has no spin in r²SCAN+rVV10, which would make the slab a stronger magnet. Its energy includes rev-vdW-DF2's change with spin less the clean slab's, of -0.04 eV. The top had the program's warning on its electronic state: unconfirmed state.", "rev-vdW-DF2": 0.37, "r²SCAN+rVV10": 0.45, "optB88-vdW": 0.41}, {"member": "γ-TiAl(110)", "note": "Ti(N(CH3)2)2* has a moment, but r²SCAN+rVV10 would make the whole slab a magnet. So that method ran without spin, and its energy includes rev-vdW-DF2's change with spin, of -0.01 eV. Ti(N(CH3)2)2* has a moment in RPBE that differs from rev-vdW-DF2's by over 2 μB, so that energy may include the slab's own magnetism. The top has a moment, but r²SCAN+rVV10 would make the whole slab a magnet. So that method ran without spin, and its energy includes rev-vdW-DF2's change with spin, of -0.00 eV. The top has a moment in RPBE that differs from rev-vdW-DF2's by over 2 μB, so that energy may include the slab's own magnetism. The top had the program's warning on its electronic state: unconfirmed state.", "rev-vdW-DF2": 1.02, "r²SCAN+rVV10": 1.14, "optB88-vdW": 1.03, "RPBE": 1.06}]}]}